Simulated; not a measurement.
{"formula": "GaAlSb2", "space_group": "I-42d", "property": "quasiparticle band gap", "method": {"name": "G₀W₀ from r²SCAN, without phonons or spin–orbit coupling, but for the values that name the coupling", "program": "dft", "known_error": "In our tests on 16 semiconductors with heavy atoms, none an oxide, G₀W₀ from r²SCAN missed the measured band gap by 0.2 eV on average without spin–orbit coupling, and by 0.13 with it."}, "notes": ["For the gap with spin–orbit coupling, each band edge is moved as the coupling moves it in r²SCAN.", "The DFT code gives the quasiparticle levels, and our own scripts extrapolate them in plane waves and k-points and interpolate them onto a denser mesh of k-points.", "Coordinates of k are in the reciprocal axes of the conventional cell."], "values": {"band_gap_eV": 1.55, "gap_type": "indirect", "valence_top_at": "Γ", "conduction_bottom_at": "zone-boundary point k = (0.5, 0.5, 0)", "least_direct_gap_eV": 1.66, "least_direct_gap_at": "Γ", "numerical_error_eV": 0.07, "quasiparticle_weight_at_valence_top": 0.78, "quasiparticle_weight_at_conduction_bottom": 0.78, "gap_between_the_same_states_in_r²SCAN_eV": 1.12, "gap_between_the_same_states_with_bare_exchange_eV": 5.6, "band_gap_with_spin_orbit_eV": 1.35, "least_direct_gap_with_spin_orbit_eV": 1.46}, "structure": {"cell": {"a": 6.141, "c": 12.228}, "sites": [["Ga", "4a", 0, 0, 0], ["Al", "4b", 0, 0, 0.5], ["Sb", "8d", 0.2476, 0.25, 0.125]], "relaxed_in": "r²SCAN+rVV10", "starting_structure": "a calculated one from the Alexandria database"}, "ground_state": {"method": "r²SCAN+rVV10", "program": "dft", "energy_above_hull_meV_per_atom": 3, "band_gap_eV": 1.1, "band_gap_with_spin_orbit_eV": 0.89, "magnetic_order": "none"}, "notes_on_the_results": {"notes": ["G₀W₀ starts from r²SCAN without rVV10, whose gap on this structure is 1.12 eV.", "On 75 k-points, with the screening and the empty bands cut off at 100 eV, G₀W₀'s gap is an unconverged 1.54 eV. Extrapolating the mesh, from 32 and 75 points, changes that by +0.03 eV. Extrapolating the basis, by runs with harder PAW files and cutoffs of up to 260 eV on a coarser mesh, and by a remainder that is fitted to higher cutoffs in small cells, changes it by −0.01 eV. The numerical error is about ±0.07 eV, mostly from the basis."]}, "run_times": {"this_property": ["G₀W₀@r²SCAN quasiparticle energies with their ground state, 4 runs (8 atoms): from 12 s (4 k-points, 570 bands, 100 eV screening cutoff) to 51 s (4 k-points, 1,184 bands, 165 eV screening cutoff) on 4 vCPUs (AMD EPYC), summing to 2.4 min.", "G₀W₀@r²SCAN quasiparticle energies with their ground state, 2 runs (8 atoms): 37 s (75 k-points, 570 bands, 100 eV screening cutoff) and 38 s (4 k-points, 2,269 bands, 260 eV screening cutoff) on 16 vCPUs (AMD EPYC).", "r²SCAN+rVV10 single point with band energies, 2 runs (8 atoms, 36 k-points): 5 s (bands at 1 k-point) and 12 s (bands at 16 k-points) on 4 vCPUs (AMD EPYC).", "r²SCAN single point, 2 runs (8 atoms): 7 s (36 k-points) and 7 s (200 k-points) on 4 vCPUs (AMD EPYC).", "r²SCAN single point with band energies, 3 runs (8 atoms, 36 k-points): from 6 s (bands at 1 k-point) to 10 s (bands at 49 k-points) on 4 vCPUs (AMD EPYC), summing to 24 s.", "r²SCAN+SOC single point with band energies (8 atoms, 36 k-points, with a search for the band edges over many further k-points): 14 s on 16 vCPUs (AMD EPYC).", "Together these used 37 vCPU-minutes."]}}